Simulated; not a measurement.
{"formula": "Ca3Mo2O7", "space_group": "Cc", "property": "dielectric response", "method": {"name": "r²SCAN+U (U = 2.7 eV on Mo) finite displacements for the vibrations and the Born charges, by forces and Berry phases, and HSE06 perturbation theory for the electronic permittivity, at 0 K, in its magnetic order", "program": "dft", "known_error": "In our tests of this method on magnetic insulators in which HSE06 gave a value, most of them with a U, the electronic permittivity was typically 5% from the measured one (12 crystals, whose mean errors reached 10%), and the static one typically 7% (15, many measured at room temperature, whose mean errors reached 21%), but no tested crystal had a moment on a 4d or 5d metal."}, "notes": ["Perturbation theory here doesn't take r²SCAN with spin, so the electronic permittivity is HSE06's, on the same structure.", "The indices and the reflectance, at normal incidence, hold well below the gap and above the vibrations, and the polarisability is by Clausius and Mossotti's relation. A single permittivity is a mean over directions, and the single index and the reflectance follow from the mean electronic permittivity. The principal indices are listed lowest first, and the birefringence is their spread.", "Tensors have x along a and y in the plane of a and b, and a Born tensor is that of the atom at its site's listed position, with a row for each direction of the field. An element's sites are numbered in the structure's order.", "The listed frequencies are harmonic, at Γ and transverse, with each degenerate set given once. Stability away from Γ wasn't calculated.", "The static permittivity is for a cell that keeps its shape, so it leaves out any part from a piezoelectric strain.", "The remaining notes are on the crystal's structure and ground state.", "The gap in r²SCAN+U may be too narrow, but a U on Mo or W can also open a gap in a crystal that is really a metal.", "r²SCAN+U can choose the wrong magnetic order, or give one to a crystal that really has none.", "With a U, an order of the d orbitals can distort a crystal far more than it really does."], "caution": "Some of these results are doubtful; see the notes after them.", "values": {"static_permittivity": 16.9, "electronic_permittivity": 5.27, "ionic_permittivity": 11.6, "refractive_index": 2.3, "principal_refractive_indices": [2.267, 2.283, 2.339], "birefringence": 0.073, "reflectance_below_the_gap": 0.155, "electronic_polarisability_Å3_per_formula_unit": 21.4, "static_permittivity_tensor": [[16.9, 0, 0], [0, 16.8, 0], [0, 0, 17.0]], "electronic_permittivity_tensor": [[5.47, 0, 0.02], [0, 5.14, 0], [0.02, 0, 5.21]], "born_charges_e": [{"site": "Ca1", "mean": 2.21, "tensor": [[1.62, -0.03, -0.03], [0.01, 2.51, 0.14], [0.04, 0.2, 2.49]]}, {"site": "Ca2", "mean": 2.64, "tensor": [[3.23, 0.28, 0.21], [-0.04, 2.39, 0.11], [0.04, 0.05, 2.31]]}, {"site": "Ca3", "mean": 2.66, "tensor": [[3.21, 0.28, -0.23], [-0.05, 2.4, 0.04], [0, -0.18, 2.38]]}, {"site": "Mo1", "mean": 5.14, "tensor": [[4.97, -0.56, 0.13], [0.23, 5.6, 0.35], [0.42, 1.15, 4.86]]}, {"site": "Mo2", "mean": 5.11, "tensor": [[4.9, -0.44, -0.33], [0.24, 4.81, 1.24], [0.29, 0.44, 5.63]]}, {"site": "O1", "mean": -2.46, "tensor": [[-1.34, -0.2, 0.03], [0.11, -3.1, 1.38], [-0.07, 1.51, -2.93]]}, {"site": "O2", "mean": -2.59, "tensor": [[-1.5, 0.11, 0.02], [0.14, -3.25, 1.44], [-0.03, 1.56, -3.03]]}, {"site": "O3", "mean": -2.75, "tensor": [[-4.62, 0.34, -0.01], [0.3, -1.95, -0.15], [-0.02, -0.22, -1.7]]}, {"site": "O4", "mean": -2.74, "tensor": [[-4.59, 0.3, 0.2], [0.33, -1.84, -0.1], [0, -0.03, -1.79]]}, {"site": "O5", "mean": -2.62, "tensor": [[-1.53, 0.03, -0.32], [-0.13, -2.95, -1.6], [-0.31, -1.47, -3.39]]}, {"site": "O6", "mean": -2.48, "tensor": [[-1.31, 0, 0.05], [-0.16, -2.85, -1.54], [-0.28, -1.41, -3.29]]}, {"site": "O7", "mean": -2.12, "tensor": [[-3.06, -0.02, 0.28], [0.04, -1.78, -0.01], [-0.08, 0.12, -1.53]]}], "infrared_active_frequencies_cm-1": [99, 101, 139, 147, 147, 153, 162, 162, 173, 173, 184, 189, 196, 205, 209, 211, 220, 225, 226, 227, 229, 231, 237, 241, 251, 265, 266, 267, 275, 276, 282, 290, 292, 310, 312, 320, 322, 325, 331, 337, 338, 342, 356, 372, 381, 385, 393, 396, 406, 413, 419, 422, 424, 426, 460, 501, 505, 515, 516, 522, 529, 555, 594, 620, 630, 660, 693, 734, 741], "permittivity_that_each_adds": [0.0, 0.14, 0.15, 0.02, 0.02, 0.1, 0.08, 0.04, 0.19, 0.0, 0.06, 0.55, 0.31, 0.01, 0.01, 0.23, 0.43, 0.33, 0.0, 0.01, 0.08, 0.22, 0.13, 0.0, 0.06, 0.02, 0.36, 0.11, 0.3, 0.19, 0.12, 0.21, 0.16, 0.01, 0.05, 0.38, 0.04, 0.23, 0.13, 0.23, 0.37, 0.78, 0.54, 0.12, 0.11, 0.3, 0.16, 0.66, 0.01, 0.12, 0.02, 0.02, 0.01, 0.05, 0.0, 0.48, 0.06, 0.86, 0.07, 0.6, 0.44, 0.11, 0.0, 0.0, 0.02, 0.0, 0.0, 0.0, 0.0], "other_optical_frequencies_cm-1": [], "highest_polar_longitudinal_frequency_cm-1": 742}, "structure": {"cell": {"a": 19.339, "b": 5.528, "c": 5.706, "beta": 90.16}, "sites": [["Ca", "4a", 0, 0.2342, 0], ["Ca", "4a", 0.1889, 0.2415, 0.8916], ["Ca", "4a", 0.3114, 0.2576, 0.3885], ["Mo", "4a", 0.1005, 0.2522, 0.4461], ["Mo", "4a", 0.3992, 0.2481, 0.9427], ["O", "4a", 0.0812, 0.0447, 0.7514], ["O", "4a", 0.1186, 0.4552, 0.1451], ["O", "4a", 0.1999, 0.164, 0.4788], ["O", "4a", 0.3001, 0.3379, 0.9808], ["O", "4a", 0.38, 0.0535, 0.6549], ["O", "4a", 0.4205, 0.4451, 0.2356], ["O", "4a", 0.4997, 0.1581, 0.9169]], "relaxed_in": "r²SCAN+U (U = 2.7 eV on Mo)", "starting_structure": "a calculated one from the Materials Project"}, "ground_state": {"method": "r²SCAN+U", "program": "dft", "energy_above_hull_meV_per_atom": 10, "magnetic_order": "antiferromagnetic"}, "notes_on_the_results": {"notes": ["Of the 11.6 that the ions add to the mean permittivity, 0.86 comes from the vibration at 515 cm⁻¹ (kinetic energy 95% O). The lowest vibration that adds 0.1 or more is at 101 cm⁻¹ (55% Mo, 24% O and 20% Ca), and adds 0.14. The polar vibrations' mean frequency, weighted by what each adds and taken over inverse squares, is 272 cm⁻¹.", "The lowest optical vibration's kinetic energy is 56% Mo, 26% O and 18% Ca, and the highest one's 99% O.", "Where the gap without exact exchange is narrow or closed, as it is here, HSE06's electronic permittivity can be far off.", "For comparison, the crystal was relaxed again and calculated wholly in PBEsol, with a U of 4.38 eV on Mo. Its volume there is 1.4% smaller. That gives a mean electronic permittivity of 5.49 and a static one of 17.2, with the lowest vibration at 96 cm⁻¹. That relaxation, and any run in PBEsol with phonons or Berry phases, count in this record's times, but not in its values.", "The remaining notes are on the crystal's structure and ground state.", "The crystal's relaxation began in space group Cmc2_1 with 24 atoms in the primitive cell, and didn't keep that symmetry."]}, "run_times": {"this_property": ["r²SCAN+U finite-difference Γ-point phonons with their ground state (24 atoms, 72 k-points, spin-polarised): 2.8 h on 16 vCPUs (AMD EPYC).", "r²SCAN+U single point with Berry-phase polarisation, 73 runs (24 atoms, 7×7×7 k-mesh, spin-polarised): 6.8 to 13 min each on 16 vCPUs (AMD EPYC), summing to 10 h.", "HSE06 single point (24 atoms, 32 k-points, spin-polarised): 14 min on 16 vCPUs (AMD EPYC).", "HSE06 DFPT permittivity and Born charges with their ground state (24 atoms, 32 k-points, spin-polarised): 81 min on 32 vCPUs (AMD EPYC).", "PBEsol+U single point, 4 runs (24 atoms, spin-polarised): from 15 s (25 k-points, light settings) to 32 s (32 k-points) on 4 vCPUs (AMD EPYC), summing to 97 s.", "PBEsol+U search for the lowest filling of the orbitals, 2 runs (24 atoms, 15 k-points, spin-polarised, light settings): 24 to 99 s each on 4 vCPUs (AMD EPYC).", "PBEsol+U relaxation, 2 runs (24 atoms, spin-polarised): 38 s (32 k-points, 9 steps) and 50 s (147 k-points, 2 steps) on 16 vCPUs (AMD EPYC).", "PBEsol+U single point with band energies, 2 runs (24 atoms, 147 k-points, spin-polarised): 57 s (bands at 23 k-points) and 98 s (bands at 129 k-points) on 16 vCPUs (AMD EPYC).", "PBEsol+U DFPT Γ-point phonons, permittivity and Born charges with their ground state (24 atoms, 72 k-points, 576-point k-mesh for the field's response in a reduced basis, spin-polarised): 59 min on 32 vCPUs (Intel Xeon).", "Together these used 290 vCPU-hours."]}}